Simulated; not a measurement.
{"formula": "Nb10Ga3Sn3", "space_group": "Fmm2", "property": "Mössbauer parameters", "of": {"nucleus": "119Sn"}, "method": {"name": "r²SCAN", "program": "dft", "known_error": "In our tests its isomer shifts missed 27 measured ones by 0.12 mm/s on average, and its splittings were typically a quarter off, and too large for tin(II)."}, "notes": ["The parameters are for atoms at rest. Velocities are for the γ ray of 23.87 keV. The splitting has the sign of eQVzz, for the excited level's tabulated quadrupole moment Q of −132 mb (Stone, IAEA, INDC(NDS)-0833, 2021). A site's number counts its element's sites in the structure's order.", "The isomer shift is against CaSnO₃ or SnO₂, from the density at the nucleus by a straight line that is fitted to the measured shifts of 27 sites. How well it ranks similar crystals hasn't been tested.", "Spin–orbit coupling is left out, which can move the gradients at and beside Sn. In our tests it moved some heavy elements' by next to nothing, and Bi's in Bi₂Se₃ by over half."], "values": {"sites": {"Sn1": {"isomer_shift_mm_per_s": 1.57, "quadrupole_splitting_mm_per_s": -0.86, "Vzz_1e21_V_per_m2": 10.2, "asymmetry": 0.25, "Vzz_axis": "along a"}, "Sn2": {"isomer_shift_mm_per_s": 1.56, "quadrupole_splitting_mm_per_s": -0.79, "Vzz_1e21_V_per_m2": 9.37, "asymmetry": 0.38, "Vzz_axis": "along a"}}, "mean_isomer_shift_mm_per_s": 1.56}, "structure": {"cell": {"a": 5.128, "b": 15.018, "c": 14.945}, "sites": [["Nb", "8c", 0, 0.1032, 0], ["Nb", "8c", 0, 0.1046, 0.3595], ["Nb", "8c", 0, 0.1709, 0.5718], ["Nb", "8c", 0, 0.1774, 0.785], ["Nb", "8d", 0.2471, 0, 0.6718], ["Ga", "4a", 0, 0, 0.5093], ["Ga", "8b", 0.25, 0.25, 0.43], ["Sn", "4a", 0, 0, 0.8432], ["Sn", "8c", 0, 0.169, 0.1781]], "relaxed_in": "r²SCAN", "starting_structure": "a guess, made by putting other elements into another crystal's structure, and relaxing or resizing it with learned potentials"}, "ground_state": {"method": "r²SCAN", "program": "dft", "energy_above_hull_meV_per_atom": 7, "magnetic_order": "none"}, "notes_on_the_results": {"notes": ["By Löwdin's projections, Sn1's valence shell holds 1.20 s and 2.96 p electrons, of which the p orbital along the axis of Vzz holds 0.96 electrons, and the two across it 1.00 each on average; Sn2's valence shell holds 1.21 s and 2.96 p electrons, of which the p orbital along the axis of Vzz holds 0.95 electrons, and the two across it 1.00 each on average. These counts move charge from anions to cations, so they compare only between sites with like neighbours, and to about 0.03 electron. In our tests an imbalance of under 0.2 electron followed the gradient poorly. In a few test crystals an s electron was worth about +3.6 mm/s of shift, and a p electron −0.4."]}, "run_times": {"this_property": ["r²SCAN single point with electric field gradients, 2 runs (16 atoms): 15 s (320 k-points) and 24 s (648 k-points) on 16 vCPUs (AMD EPYC).", "r²SCAN single point (16 atoms, 320 k-points): 27 s on 16 vCPUs (AMD EPYC).", "Together these used 18 vCPU-minutes."]}}